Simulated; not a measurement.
{"formula": "Ca3N2", "space_group": "Ia-3", "property": "surface energy and band edges", "of": {"face": "(1 1 1)", "termination": "3 Ca, with 3 Ca at 0.29 Å and 3 Ca at 0.48 Å beneath it as cut"}, "method": {"name": "r²SCAN on a slab, with HSE06 for the band edges that are marked so", "program": "dft", "known_error": "In our tests on ten faces, ionisation energies were on average 0.4 eV off in HSE06 and 0.8 in r²SCAN, and up to 1.1 and 1.7 too low (MgO), and seven faces' affinities 0.3 and 0.4 eV off on average, and up to 0.9 and 1.2; the surface energy is untested."}, "notes": ["The band edges are the crystal's own, and leave out the face's states in the gap.", "The cut breaks 10.7 Ca–N (2.44 to 2.46 Å) bonds per nm², for the two new faces together.", "The slab is bare and stoichiometric. A learned potential (PET-OMat) chose its cut and starting positions, from which r²SCAN relaxed it, with its middle held. A reconstruction may have been missed.", "The remaining notes are on the crystal's structure and ground state.", "The gap in r²SCAN is typically 20 to 30% too narrow, by our tests."], "values": {"surface_energy_J_per_m2": 0.78, "ionisation_energy_eV": 2.48, "electron_affinity_eV": 0.94, "ionisation_energy_hse06_eV": 2.81, "electron_affinity_hse06_eV": 0.76, "gap_at_face_eV": 0.68, "empty_surface_states_below_conduction_bottom_eV": 0.86, "tensile_surface_stress_averaged_over_directions_N_per_m": 1.3, "outer_atoms_move_out_from_slab_middle_A": {"Ca": -0.06}}, "structure": {"cell": {"a": 11.402}, "sites": [["Ca", "48e", 0.096, 0.1396, 0.6326], ["N", "8a", 0, 0, 0], ["N", "24d", 0.2893, 0, 0.25]], "relaxed_in": "r²SCAN", "starting_structure": "a calculated one from the Materials Project", "slab": {"atoms": 240, "thickness_A": 19.7, "surface_cell": {"a": 16.12, "b": 16.13, "gamma": 60.0}}}, "ground_state": {"method": "r²SCAN", "program": "dft", "energy_above_hull_meV_per_atom": 0, "magnetic_order": "none"}, "run_times": {"this_property": ["The learned potential PET-OMat, first guess at the structure, which DFT may not use (40 atoms): 12 s on 4 vCPUs (AMD EPYC).", "The learned potential PET-OMat, screening and relaxations of candidate slabs, 4 runs: from 59 s (at most 128 atoms, 1 face) to 7.6 min (at most 200 atoms, 5 faces) on 16 vCPUs, summing to 15 min.", "r²SCAN relaxation in a fixed cell, 7 runs (cell with vacuum): from 44 s (80 atoms, 4 k-points, 5 steps) to 9.0 min (120 atoms, 12 k-points, 6 steps) on 16 vCPUs (AMD EPYC), summing to 27 min.", "r²SCAN relaxation in a fixed cell (240 atoms, 4 k-points, cell with vacuum, 4 steps): 8 s on one H100 GPU.", "r²SCAN relaxation in a fixed cell, 2 runs (200 atoms, 12 k-points, cell with vacuum): 8.1 min (5 steps) and 11 min (6 steps) on 32 vCPUs (AMD EPYC).", "r²SCAN single point, 15 runs: from 31 s (80 atoms, 4 k-points, cell with vacuum) to 18 min (200 atoms, 24 k-points, cell with vacuum) on 16 vCPUs (AMD EPYC), summing to 80 min.", "r²SCAN single point, 4 runs (40 atoms): from 14 s (3×3×3 k-mesh) to 89 s (44 k-points) on 4 vCPUs, summing to 3.9 min.", "r²SCAN single point (120 atoms, 9 k-points, cell with vacuum): 6 s on one H100 GPU.", "r²SCAN single point, 2 runs (200 atoms, 24 k-points, cell with vacuum): 10 to 11 min each on 32 vCPUs (AMD EPYC).", "r²SCAN single point with band energies, 2 runs (cell with vacuum): 5.5 min (120 atoms, 9 k-points, bands at 14 k-points) and 5.9 min (240 atoms, 4 k-points, bands at 6 k-points) on 16 vCPUs.", "r²SCAN single point with band energies (40 atoms, 3×3×3 k-mesh, bands at 1 k-point): 14 s on 4 vCPUs (Intel Xeon Platinum 8488C).", "r²SCAN single point with band energies (200 atoms, 24 k-points, bands at 14 k-points, cell with vacuum): 15 min on 32 vCPUs (AMD EPYC).", "HSE06 single point with band energies (40 atoms, 3×3×3 k-mesh, bands at 1 k-point): 34 s on 32 vCPUs (AMD EPYC).", "HSE06 single point, 4 runs (cell with vacuum): from 2.6 min (80 atoms, 4 k-points) to 24 min (120 atoms, 6 k-points) on 16 vCPUs (AMD EPYC), summing to 52 min.", "Together these used 79 vCPU-hours and 14 s of an H100.", "These runs were for 4 cuts of its faces together."]}}